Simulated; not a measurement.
{"formula": "Mo3Sb7", "space_group": "Im-3m", "property": "formation and cohesive energy", "units": {"formation energy": "eV per atom", "cohesive energy": "eV per atom"}, "notes": ["These energies are for 0 K, without zero-point motion, and without spin–orbit coupling unless their method names it.", "The starting structure is a calculated one from the Alexandria database, with 20 atoms in the primitive cell.", "Each ground state has the lowest of a few collinear magnetic orders, which needn't be the real crystal's.", "A method without structure_from relaxed the crystal itself. Its time sums all of its runs on this crystal, with any search of magnetic orders. A method with structure_from starts from that ground state, whose runs its time leaves out, and so does one with relaxed_again_from, which then relaxes the crystal by its own method. Runs on elements and free atoms, which many crystals share, are mostly left out too. Machines differ, so like runs' times can differ severalfold. K-points are counted before symmetry."], "calculated": {"the local density approximation": [{"method": "LDA", "program": "our DFT code", "notes": ["Its PAW files were made for PBE, and in tests two programs' LDA formation energies typically differed by 0.01 eV per atom, and by 0.02 in oxides."], "values": {"formation energy": -0.064}, "magnetic_order": "none", "vCPU_hours": 0.51, "longest_run": "Our DFT code, LDA single point (40 atoms, 54 k-points, spin-polarised, light settings): 31 s on 16 vCPUs (Intel Xeon)"}], "GGAs": [{"method": "AM05", "program": "VASP 6.6.1", "values": {"formation energy": -0.061}, "magnetic_order": "none"}, {"method": "BLYP", "program": "our DFT code", "values": {"formation energy": 0.187}, "magnetic_order": "none", "vCPU_hours": 0.41, "longest_run": "Our DFT code, BLYP single point (20 atoms, 4×4×4 k-mesh, spin-polarised, light settings): 40 s on 4 vCPUs (AMD EPYC)"}, {"method": "PBEsol", "program": "our DFT code", "values": {"formation energy": -0.059}, "magnetic_order": "none", "vCPU_hours": 0.6, "longest_run": "Our DFT code, PBEsol single point (40 atoms, 54 k-points, spin-polarised, light settings): 33 s on 16 vCPUs (AMD EPYC)"}, {"method": "RPBE", "program": "our DFT code", "values": {"formation energy": 0.026}, "magnetic_order": "none", "vCPU_hours": 0.67, "longest_run": "Our DFT code, RPBE single point (40 atoms, 54 k-points, spin-polarised, light settings): 35 s on 16 vCPUs (AMD EPYC)"}], "GGAs with dispersion forces": [{"method": "BEEF-vdW", "program": "VASP 6.6.1", "values": {"formation energy": 0.06}, "magnetic_order": "none"}, {"method": "optB86b-vdW", "program": "VASP 6.6.1", "values": {"formation energy": -0.002}, "magnetic_order": "none"}, {"method": "optB88-vdW", "program": "VASP 6.6.1", "values": {"formation energy": 0.043}, "magnetic_order": "none"}, {"method": "PBE+D3", "program": "our DFT code", "values": {"formation energy": -0.059}, "magnetic_order": "none", "vCPU_hours": 0.44, "longest_run": "Our DFT code, PBE+D3 single point (20 atoms, 5×5×5 k-mesh, spin-polarised, light settings): 38 s on 4 vCPUs (AMD EPYC)"}, {"method": "rev-vdW-DF2", "program": "VASP 6.6.1", "values": {"formation energy": 0.01}, "magnetic_order": "none"}, {"method": "revPBE+D3", "program": "our DFT code", "values": {"formation energy": -0.092}, "magnetic_order": "none", "vCPU_hours": 0.67, "longest_run": "Our DFT code, revPBE+D3 single point (40 atoms, 54 k-points, spin-polarised, light settings): 40 s on 16 vCPUs (AMD EPYC)"}, {"method": "rVV10", "program": "VASP 6.6.1", "values": {"formation energy": 0.096}, "magnetic_order": "none"}, {"method": "vdW-DF-cx", "program": "VASP 6.6.1", "values": {"formation energy": -0.031}, "magnetic_order": "none"}, {"method": "vdW-DF2", "program": "VASP 6.6.1", "values": {"formation energy": 0.249}, "magnetic_order": "none"}, {"method": "vdW-DF3-opt2", "program": "VASP 6.6.1", "values": {"formation energy": 0.006}, "magnetic_order": "none"}], "meta-GGAs": [{"method": "LAK", "program": "VASP 6.6.1", "values": {"formation energy": 0.088}, "magnetic_order": "ferromagnetic"}, {"method": "OFR2", "program": "VASP 6.6.1", "notes": ["In our tests this functional took one or more elements, which it isn't run on, to energies that seem too low by over 0.1 eV per atom. A compound could do the same."], "values": {"formation energy": -0.027}, "magnetic_order": "none"}, {"method": "r²SCAN", "program": "our DFT code", "values": {"formation energy": 0.001, "cohesive energy": 3.47}, "magnetic_order": "none", "vCPU_hours": 1.1, "longest_run": "Our DFT code, r²SCAN single point (40 atoms, 54 k-points, spin-polarised, light settings): 65 s on 16 vCPUs (AMD EPYC)"}, {"method": "r²SCAN", "program": "VASP 6.6.1", "values": {"formation energy": 0.005, "cohesive energy": 3.45}, "magnetic_order": "none"}, {"method": "r²SCAN+D3", "program": "our DFT code", "values": {"formation energy": -0.03}, "magnetic_order": "none", "vCPU_hours": 1.5, "longest_run": "Our DFT code, r²SCAN+D3 single point (40 atoms, 54 k-points, spin-polarised, light settings): 64 s on 16 vCPUs (AMD EPYC)"}, {"method": "r²SCAN+D4", "program": "our DFT code", "values": {"formation energy": -0.026}, "magnetic_order": "none", "vCPU_hours": 1.1, "longest_run": "Our DFT code, r²SCAN+D4 single point (40 atoms, 54 k-points, spin-polarised, light settings): 52 s on 16 vCPUs (AMD EPYC)"}, {"method": "r²SCAN+rVV10", "program": "our DFT code", "values": {"formation energy": -0.022, "cohesive energy": 3.78}, "magnetic_order": "none", "vCPU_hours": 1.9, "longest_run": "Our DFT code, r²SCAN+rVV10 single point (40 atoms, 54 k-points, spin-polarised, light settings): 87 s on 16 vCPUs (Intel Xeon)"}, {"method": "SCAN", "program": "VASP 6.6.1", "values": {"formation energy": 0.002}, "magnetic_order": "none"}, {"method": "r²SCAN+rVV10, corrected for spin–orbit coupling", "program": "our DFT code", "structure_from": "r²SCAN+rVV10", "spin_orbit_shift_from": {"formation energy": "r²SCAN+rVV10+SOC in our DFT code"}, "values": {"formation energy": -0.021}, "vCPU_hours": 0.18, "longest_run": "Our DFT code, r²SCAN+rVV10+SOC single point with density of states (20 atoms, 4×4×4 k-mesh, 8×8×8 k-mesh for the density of states): 40 s on 16 vCPUs (Intel Xeon)"}, {"method": "r²SCAN, corrected for spin–orbit coupling", "program": "our DFT code", "structure_from": "r²SCAN", "spin_orbit_shift_from": {"formation energy": "r²SCAN+SOC in our DFT code"}, "values": {"formation energy": 0.003}, "vCPU_hours": 0.13, "longest_run": "Our DFT code, r²SCAN+SOC single point with density of states (20 atoms, 4×4×4 k-mesh, 8×8×8 k-mesh for the density of states): 29 s on 16 vCPUs (AMD EPYC)"}], "hybrid functionals": [{"method": "HSE06", "program": "our DFT code", "values": {"formation energy": -0.046}, "magnetic_order": "none", "vCPU_hours": 6.7, "longest_run": "Our DFT code, HSE06 relaxation (20 atoms, 3×3×3 k-mesh, 6 steps): 7.3 min on 16 vCPUs (Intel Xeon)"}, {"method": "HSE06+D3", "program": "our DFT code", "values": {"formation energy": -0.136}, "magnetic_order": "none", "vCPU_hours": 5.8, "longest_run": "Our DFT code, HSE06+D3 relaxation (20 atoms, 3×3×3 k-mesh, 6 steps): 6.2 min on 16 vCPUs (AMD EPYC)"}, {"method": "HSEsol", "program": "our DFT code", "values": {"formation energy": -0.083}, "magnetic_order": "none", "vCPU_hours": 6.9, "longest_run": "Our DFT code, HSEsol single point (20 atoms, 3×3×3 k-mesh, spin-polarised): 6.8 min on 32 vCPUs (Intel Xeon)"}, {"method": "PBE0", "program": "our DFT code", "values": {"formation energy": -0.053}, "magnetic_order": "none", "vCPU_hours": 7.0, "longest_run": "Our DFT code, PBE0 relaxation (20 atoms, 3×3×3 k-mesh, 6 steps): 6.9 min on 16 vCPUs (AMD EPYC)"}, {"method": "r²SCAN0", "program": "our DFT code", "values": {"formation energy": -0.043}, "magnetic_order": "ferromagnetic", "vCPU_hours": 11, "longest_run": "Our DFT code, r²SCAN0 relaxation (20 atoms, 3×3×3 k-mesh, spin-polarised, 7 steps): 6.8 min on 32 vCPUs (AMD EPYC)"}, {"method": "r²SCANh", "program": "our DFT code", "values": {"formation energy": -0.012}, "magnetic_order": "none", "vCPU_hours": 7.7, "longest_run": "Our DFT code, r²SCANh single point (20 atoms, 3×3×3 k-mesh, spin-polarised): 7.0 min on 32 vCPUs (AMD EPYC)"}, {"method": "HSE06, corrected for spin–orbit coupling", "program": "our DFT code", "structure_from": "HSE06", "spin_orbit_shift_from": {"formation energy": "r²SCAN+SOC in our DFT code"}, "values": {"formation energy": -0.044}, "vCPU_hours": 0.093, "longest_run": "Our DFT code, r²SCAN+SOC single point with density of states (20 atoms, 4×4×4 k-mesh, 8×8×8 k-mesh for the density of states): 21 s on 16 vCPUs (AMD EPYC)"}]}, "without_a_value": [{"methods": ["B3LYP in our DFT code"], "why": "It ran, and gave no value of this that we count. Its report says: Elemental Sb couldn't be calculated in B3LYP, so there is no formation energy."}, {"methods": ["PBE+U in our DFT code"], "why": "It ran, and gave no value of this that we count."}]}